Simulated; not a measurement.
{"formula": "K5CrO4F2", "space_group": "Amm2", "property": "effective masses", "method": {"name": "r²SCAN+U without spin–orbit coupling or phonons, as the bare bands' conductivity masses, averaged over each edge's carriers at 300 K", "program": "The DFT code and BoltzTraP2 26.3.1"}, "notes": ["A carrier's mass is the harmonic mean over directions.", "The distance to the next band is the least at one k-point, among the states within 0.1 eV of the edge.", "A density-of-states mass is that of one band with both spins which would hold as many carriers.", "The moments are held in their order, which a real crystal may have lost at 300 K. Another order, even of nearly the same energy, can halve or double a heavy mass.", "Values are capped at 50 mₑ. A heavier mass is only rough, and the interpolation's noise can make it far too light.", "These masses can depend strongly on the U, and with the same U two codes differed by a quarter in one of our tests. Real carriers in such a crystal may hop as small polarons, which are left out.", "Coordinates of k are in the reciprocal axes of the conventional cell.", "The remaining notes are on the crystal's structure and ground state.", "r²SCAN+U can choose the wrong magnetic order, or give one to a crystal that really has none."], "caution": "Some of these results are doubtful; see the notes after them.", "structure": {"cell": {"a": 7.616, "b": 9.491, "c": 6.198}, "sites": [["K", "2a", 0, 0, 0], ["K", "8f", 0.2628, 0.1876, 0.481], ["Cr", "2b", 0.5, 0, 0.9799], ["O", "4c", 0.3197, 0, 0.144], ["O", "4e", 0.5, 0.1427, 0.8126], ["F", "4d", 0, 0.2173, 0.7417]], "relaxed_in": "r²SCAN+U (U = 1 eV on Cr)", "starting_structure": "a calculated one from the Alexandria database"}, "values": {"electron_mass_mₑ": 7.6, "electron_masses_by_direction_mₑ": {"along c": 4.5, "along b": 7.6, "along a": 24}, "electron_density_of_states_mass_mₑ": 4.1, "effective_density_of_conduction_states_at_300_K_per_cm3": 2.1e+20, "conduction_bottom_at": "zone-boundary point k = (0, 1, 0)", "distance_to_the_next_conduction_band_of_its_spin_eV": 1.46, "distance_to_the_conduction_bottom_of_the_other_spin_eV": 0.83, "hole_mass_mₑ": 21, "hole_masses_by_direction_mₑ": {"along b": 14, "along c": 15, "along a": "over 50"}, "hole_density_of_states_mass_mₑ": 12, "effective_density_of_valence_states_at_300_K_per_cm3": 1.1e+21, "valence_top_at": "near k = (0.5, 0, 0.32)", "distance_to_the_next_valence_band_of_its_spin_eV": 2.34, "distance_to_the_valence_top_of_the_other_spin_eV": 2.45}, "ground_state": {"method": "r²SCAN+U", "program": "dft", "energy_above_hull_meV_per_atom": 39, "magnetic_order": "ferromagnetic", "kind_of_order_is_decided_in_this_method": false}, "notes_on_the_results": {"notes": ["Holes, whose edge lies at a point near k = (0.5, 0, 0.32): 14.2 mₑ along b, 14.8 along c and 180 along a, with a harmonic mean of 20.9. Their density-of-states mass, that of one band with both spins which would hold as many carriers as all their valleys do, is 12.4 mₑ. At the edge's own wavevector, the next band of its spin lies 2.56 eV lower. Among the states within 0.1 eV of the edge, that vertical distance falls to about 2.34 eV. The other spin's edge lies about 2.45 eV lower.", "The gap of these bands, 0.66 eV, is well under HSE06's, 2.45, but HSE06 can overstate the gaps of such compounds, so either may be the nearer.", "The remaining notes are on the crystal's structure and ground state.", "The magnetic order is undecided, since the lowest states are too close to rank with confidence.", "The gap depends on the order: in r²SCAN+U and on the same k-points, another state, with opposed spins and no net moment, has a gap that is 0.10 eV wider.", "In our tests on oxides of tetravalent or pentavalent Cr, so narrow a gap in r²SCAN with a U was typically a quarter of HSE06's. So it may be several times too narrow, though the only one that we could set against measurement was too wide."], "on_the_method": {"known_error": "We have no test on magnets or on bands as narrow as its electrons' and holes', whose masses depend strongly on the functional and the U, and whose real carriers often hop as small polarons."}}, "run_times": {"this_property": ["r²SCAN+U single point with band energies, 4 runs (12 atoms, 180 k-points, spin-polarised): from 16 s (bands at 159 k-points) to 83 s (bands at 320 k-points) on 16 vCPUs, summing to 3.3 min.", "r²SCAN+U single point with band energies (12 atoms, 180 k-points, bands at 1 k-point, spin-polarised): 54 s on 4 vCPUs (Intel Xeon).", "BoltzTraP2, band interpolation and Boltzmann transport (12 atoms, 2 bands, 171 irreducible k-points): 4 s on 4 vCPUs (AMD EPYC).", "Together these used 57 vCPU-minutes."]}}